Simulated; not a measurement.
{"formula": "SrTe", "space_group": "Fm-3m", "property": "point defect", "of": {"defect": "Sr vacancy"}, "method": {"name": "HSE06 supercell at one k-point, with the atoms held where r²SCAN+rVV10 left them after a search in PBEsol, and corrected for its size", "program": "VASP 6.6.1, with our DFT code for the band gap and the permittivities, and pydefect 0.10.1 for the correction", "known_error": "This sort of defect wasn't checked systematically, but donors' levels deeper than 0.1 eV were 0.3 eV from measured ones on average, and anion vacancies' 0.5 eV; it binds localised holes less deeply than our study in r²SCAN, by up to 2 eV in the widest gaps."}, "notes": ["Charges from +4 to −2 were calculated, in a supercell of 54 atoms whose images lie 14.1 Å apart. There, at one mean-value k-point, away from Γ, VASP relaxed 30 defect structures with PBEsol, and then, with r²SCAN+rVV10, the best at each charge that the defect held. A relaxation stops, often at its first step in the second functional, once it is predicted to gain under 4 meV more in the first or 8 meV in the second, and that gain is counted. One that runs out of steps may have up to 50 meV left. The size correction (after Kumagai and Oba) uses a static permittivity of 10.2.", "At a charge of 0 or above, the vacancy's holes can bond the anions around it in many ways. So further starting structures brought those anions together, or moved one towards the empty site. The most promising new structures, if any, were also relaxed in r²SCAN+rVV10, and count where it finds them clearly lower. A still lower one isn't ruled out.", "The remaining notes are on the crystal's structure and ground state.", "The gap in r²SCAN+rVV10 is typically 20 to 30% too narrow, by our tests.", "With spin–orbit coupling a gap in r²SCAN+rVV10 is usually too narrow, so it needn't be nearer the real one than the gap without."], "caution": "Some of these results are doubtful; see the notes after them.", "values": {"host_band_gap_eV": 2.45, "stable_charges": null, "transition_levels": [{"charges": "+2/-2", "above_valence_band_eV": null, "below_conduction_band_eV": null}]}, "structure": {"cell": {"a": 6.666}, "sites": [["Sr", "4a", 0, 0, 0], ["Te", "4b", 0.5, 0.5, 0.5]], "relaxed_in": "r²SCAN+rVV10", "starting_structure": "a calculated one from the Materials Project"}, "ground_state": {"method": "r²SCAN+rVV10", "program": "our DFT code", "energy_above_hull_meV_per_atom": 0, "magnetic_order": "none"}, "notes_on_the_results": {"notes": ["VASP then ran HSE06 on six of the defect's structures and on the perfect cell, with the atoms held. Those are the states that were stable in r²SCAN or might become so, and the hybrid hasn't tested any other charge. The valence-band top is the perfect cell's highest level, moved by r²SCAN's step from its k-point to the true top, and the gap of 2.4 eV is HSE06's by our DFT code. These values leave out spin–orbit coupling, which narrows the ground state's gap by 0.27 eV.", "As the Fermi level rises through the gap, the defect's charge seems to go from +2 to −2. (+2/−2) isn't settled: at a charge of −1, the study in r²SCAN, with self-interaction taken out, traps its hole, and the hybrid binds it less than that study does, and by under 0.6 eV if at all, on a structure from that study. Whatever that state's energy, the charges 0 and −2 cross 0.38 eV above the valence-band top and 2.06 eV below the conduction-band bottom. The charge of +2 may not be stable at all, since the state at a charge of −1 may lie lower.", "Counting from the valence-band top, the study from r²SCAN+rVV10's energies, in the same gap, has (+2/−1) unsettled at 0.32 eV; (−1/−2) at 0.79 eV. That study's energy at a charge of −1 isn't plain r²SCAN's, whose self-interaction tends to spread a carrier. The trapped hole's energy is taken from its orbital, as calculated in the same structure without that carrier. Not all of that study's levels are settled.", "At a charge of −2, its 6 nearest Te (at first 3.33 Å away) move about 0.05 Å outwards. At a charge of +2, one Te atom nearby moves 2.9 Å, into the empty site, and then has 4 Te at 3.10 to 3.13 Å.", "With self-interaction taken out, the study in r²SCAN traps a hole 0.79 eV from the valence-band top, at a charge of −1. Methods can differ by half an eV or more on such a carrier, even on one structure.", "These further numbers aren't settled. A state at a charge of −1 isn't counted, since a carrier is bound less than in r²SCAN with its self-interaction taken out. If it is counted, then by HSE06's own states, at +3, +2, +1, 0, −1 and −2, the metastable (−1/−2) lies 0.41 eV above the valence-band top, and (+2/−2) lies 0.49 eV above the valence-band top. The energy of so spread a hole depends on the cell. At its one k-point, the perfect crystal's highest filled level lies 0.18 eV below the valence-band top, and the hole gains up to 0.07 eV by exchange with itself.", "At a charge of +2 it has in effect become Te on Sr's site beside a vacancy of Te. No barrier to that change was calculated, so a plain vacancy may persist, with other levels. Only the nearest neighbours are listed, so longer bonds may be left out.", "HSE06 often makes so wide a gap too narrow, by a few tenths of an eV or, in the widest, by over 2 eV, so levels may lie further from one edge or both than is given, and one just inside the true gap may be missed."]}, "run_times": {"this_property": ["Our DFT code, r²SCAN single point, 2 runs (2 atoms): 5 s (8×8×8 k-mesh) and 6 s (5×5×5 k-mesh) on 4 vCPUs (AMD EPYC).", "Our DFT code, r²SCAN single point with band energies, 4 runs (2 atoms): from 4 s (5×5×5 k-mesh, bands at 6 k-points) to 6 s (5×5×5 k-mesh, bands at 12 k-points) on 4 vCPUs (AMD EPYC), summing to 21 s.", "Our DFT code, HSE06 single point with band energies (2 atoms, 5×5×5 k-mesh, bands at 1 k-point): 5 s on 16 vCPUs (AMD EPYC).", "Our DFT code, r²SCAN DFPT Γ-point phonons, permittivity and Born charges with their ground state (2 atoms, 6×6×6 k-mesh, further k-points of its own for the field's response): 11 s on 4 vCPUs (AMD EPYC).", "pydefect, finite-size charge corrections, 38 runs: 2 to 4 s each on 4 vCPUs, summing to 83 s.", "Its runs, timed or not, include those on the perfect crystal, and the semilocal search for the defect's structures."]}}